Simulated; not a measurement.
{"material": "YRh2Si2", "structure_type": "ThCr2Si2 type", "space_group": "I4/mmm (139)", "method": "Plane-wave PAW DFT, on a perfect, fully ordered crystal. r²SCAN, PBEsol and RPBE each relaxed it at 0 K within its space group, and searched its primitive cell for a lower electronic or magnetic state. Each keeps its own lattice. The main method is r²SCAN, whose lattice and moments any further method takes, with no such search. Spin–orbit coupling is left out unless it's named. Each film or square line is a flawless single crystal at 295 K, with the bulk's bands, and with walls that are assumed to scatter every electron diffusely. Grain boundaries, liners, surface states and confinement are left out, so the narrowest widths only show that model's limit. It's solved in the relaxation-time approximation, in which each state takes the transport time of the nearest patch of the Fermi surface in the bulk's full Boltzmann solution for scattering by phonons. A mean is over 192 evenly spread orientations, as for long grains in series.", "lab_check": "This model passed its lab check on elemental metals' films. With diffuse faces the main method differed from 16 measured rises in resistivity of thin single-crystal films, of 6 elemental metals and nearly all from one laboratory, by 39% on average (12 too low), where our limit for passing is 50%, and gave about half of the one magnet's. It differed from 12 less certain values by a factor of 1.5 on average. An earlier study of this model missed a stricter limit on more films. Lines are unchecked. No compound has a firm check.", "conventional_cell_by_method": {"r²SCAN": {"a_A": 4.0409, "c_A": 9.9516}, "PBEsol": {"a_A": 4.0125, "c_A": 9.9197}, "RPBE": {"a_A": 4.0844, "c_A": 10.0589}}, "primitive_cell_in_r²SCAN": {"vectors_A": [[-2.0204, 2.0204, 4.9758], [2.0204, -2.0204, 4.9758], [2.0204, 2.0204, -4.9758]], "fractional_sites": [["Y", 0.0, 0.0, 0.0], ["Si", 0.6226, 0.6226, 0.0], ["Si", 0.3774, 0.3774, 0.0], ["Rh", 0.25, 0.75, 0.5], ["Rh", 0.75, 0.25, 0.5]]}, "largest_difference_from_a_fuller_solution_on_the_Cartesian_axes_at_5_to_20_nm_percent": {"r²SCAN": 1.2, "PBEsol": 1.5, "RPBE": 1.1, "r²SCAN with spin–orbit coupling": 1.3}, "widths_nm": [2, 3, 4, 5, 7, 10, 15, 20, 30, 50], "mean_resistivity_uohm_cm": {"r²SCAN": {"bulk": 20.9, "film": [61.1, 49.2, 42.8, 38.8, 33.9, 30.1, 27.0, 25.4, 23.8, 22.6], "line": [108.0, 79.8, 65.5, 56.8, 46.7, 38.9, 32.8, 29.7, 26.6, 24.2]}, "PBEsol": {"bulk": 18.9, "film": [57.3, 46.0, 39.9, 36.0, 31.4, 27.7, 24.8, 23.2, 21.7, 20.5], "line": [103.0, 75.8, 62.0, 53.6, 43.8, 36.3, 30.4, 27.4, 24.4, 22.1]}, "RPBE": {"bulk": 22.6, "film": [62.2, 50.4, 44.1, 40.1, 35.3, 31.5, 28.4, 26.9, 25.4, 24.2], "line": [107.0, 80.1, 66.1, 57.6, 47.7, 40.0, 34.0, 31.0, 28.1, 25.8]}, "r²SCAN with spin–orbit coupling": {"bulk": 21.3, "film": [61.7, 49.7, 43.3, 39.3, 34.4, 30.5, 27.4, 25.8, 24.2, 23.0], "line": [108.0, 80.4, 66.1, 57.3, 47.2, 39.4, 33.2, 30.1, 27.0, 24.6]}}, "least_and_most_of_the_orientations_tried_in_r²SCAN_uohm_cm": {"film": {"5 nm": [19.6, 50.1], "10 nm": [15.9, 38.3], "20 nm": [13.9, 31.7]}, "line": {"5 nm": [29.0, 70.7], "10 nm": [20.2, 48.4], "20 nm": [15.9, 36.7]}}, "by_top_face_in_r²SCAN_uohm_cm": {"(001), with the current along [100]": {"film": {"5 nm": 50.0, "10 nm": 38.3, "20 nm": 31.7}, "line": {"5 nm": 70.5, "10 nm": 48.4, "20 nm": 36.7}}, "(001), with the current at right angles to [100]": {"film": {"5 nm": 50.0, "10 nm": 38.3, "20 nm": 31.7}, "line": {"5 nm": 70.5, "10 nm": 48.4, "20 nm": 36.7}}, "(100), with the current along [010]": {"film": {"5 nm": 46.1, "10 nm": 36.0, "20 nm": 30.6}, "line": {"5 nm": 70.5, "10 nm": 48.4, "20 nm": 36.7}}, "(100), with the current at right angles to [010]": {"film": {"5 nm": 21.1, "10 nm": 16.4, "20 nm": 14.1}, "line": {"5 nm": 29.4, "10 nm": 20.5, "20 nm": 16.1}}, "(110), with the current along [1-10]": {"film": {"5 nm": 41.2, "10 nm": 33.6, "20 nm": 29.4}, "line": {"5 nm": 69.6, "10 nm": 47.4, "20 nm": 36.0}}, "(110), with the current at right angles to [1-10]": {"film": {"5 nm": 19.6, "10 nm": 15.9, "20 nm": 13.9}, "line": {"5 nm": 29.0, "10 nm": 20.2, "20 nm": 15.9}}, "(101), with the current along [010]": {"film": {"5 nm": 46.1, "10 nm": 36.2, "20 nm": 30.7}, "line": {"5 nm": 70.5, "10 nm": 48.4, "20 nm": 36.7}}, "(101), with the current at right angles to [010]": {"film": {"5 nm": 24.3, "10 nm": 19.3, "20 nm": 16.5}, "line": {"5 nm": 35.5, "10 nm": 24.4, "20 nm": 19.0}}, "(111), with the current along [1-10]": {"film": {"5 nm": 43.7, "10 nm": 34.6, "20 nm": 29.8}, "line": {"5 nm": 69.9, "10 nm": 47.6, "20 nm": 36.1}}, "(111), with the current at right angles to [1-10]": {"film": {"5 nm": 23.0, "10 nm": 18.0, "20 nm": 15.4}, "line": {"5 nm": 31.7, "10 nm": 22.3, "20 nm": 17.5}}}, "mean_resistivity_of_a_10_nm_line": {"range_across_methods_as_percent_of_their_mean": 9.7, "over_copper's_in_the_same_functional": {"r²SCAN": 4.79, "PBEsol": 4.52, "RPBE": 4.61, "r²SCAN with spin–orbit coupling": 4.85}}, "mean_resistivity_of_a_5_nm_line": {"range_across_methods_as_percent_of_their_mean": 7.1, "over_copper's_in_the_same_functional": {"r²SCAN": 3.92, "PBEsol": 3.73, "RPBE": 3.73, "r²SCAN with spin–orbit coupling": 3.95}}, "run_times": ["r²SCAN relaxation of the crystal, with a search for lower electronic states, in the DFT code (5 atoms): 226 s on 32 vCPUs (AMD EPYC).", "PBEsol relaxation of the crystal, with a search for lower electronic states, in the DFT code (5 atoms): 302 s on 32 vCPUs (Intel Xeon).", "RPBE relaxation of the crystal, with a search for lower electronic states, in the DFT code (5 atoms): 193 s on 32 vCPUs (AMD EPYC).", "r²SCAN phonons and phonon-limited resistivity, in the DFT code (5 atoms): 1,289 s on 32 vCPUs (AMD EPYC).", "PBEsol phonons and phonon-limited resistivity, in the DFT code (5 atoms): 517 s on 32 vCPUs (AMD EPYC).", "RPBE phonons and phonon-limited resistivity, in the DFT code (5 atoms): 613 s on 32 vCPUs (AMD EPYC).", "r²SCAN with spin–orbit coupling phonons and phonon-limited resistivity, in the DFT code (5 atoms): 380 s on one H100."]}